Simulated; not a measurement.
{"material": "amorphous SiO₂/largely crystalline HfO₂ with an oxide layer of 50% Ca and 50% Ga", "family": "dipole layers between amorphous silica and largely crystalline hafnia", "design": {"dopant": "Ca", "codopant": "Ga", "share": 50}, "added_cations_1e14_per_cm2": {"Ca": 3.63, "Ga": 3.63}, "method": "Learned potentials made this structure. NEP89 quenched the two films, and PET-MAD relaxed them, and then, with every mass set to 25 u, melted the middle of the stack at 5000 K, held it at 3200 K for 4.5 ps, cooled it to 1400 K in 9 ps and then to 100 K, and relaxed it. r²SCAN at 500 eV (PAW, Γ point, dipole correction) then relaxed it for up to 12 steps, towards 0.12 eV/Å. Atoms tagged 0 stayed where the potentials put them, and those tagged 2 moved as one body. The undoped stacks' and crystalline oxides' values were calculated beforehand in the DFT code, with the same PAW files. A threshold shift is the vacuum step of a blank, which is the same stack with a layer of HfO₂, less this stack's.", "check_against_measurements": "This method missed its check: for six elements, differences between mean shifts were 0.32 V off, where 0.25 was allowed and predicting no change gives 0.44. That supports a large change's direction, and not its size. The other quantities are unchecked. No measured shift was compared for Ca. No measured shift was compared for Ga.", "limits": "There is no silicon channel, gate metal or fixed charge, and the layer was put at the interface by hand. The potentials have no explicit long-range electrostatics. PET-MAD's energies favour large dipoles more than r²SCAN's do, so it probably exaggerates differences between layers. The slab's free faces can set its gap. The melt's height is fixed by an assumed volume for each oxide, which the added thickness mostly repeats.", "note": "This is one small glass. Its step scatters from glass to glass by 0.6 to 1.2 V, depending on the layer, so only the mean of many is a prediction. A state's shares are as the DFT code divides it among the atoms, and another division would give other shares.", "zero_of_the_shifts": "The blank only adds HfO₂ to HfO₂, which should shift nothing, yet its vacuum step lies 0.26 ± 0.05 V from that of the stack with no layer, for an unknown cause. So the zero of these shifts is unsure by about that much, and those from the blank were mostly more negative than the measured ones.", "threshold_shift_of_all_cells_V": {"mean": -0.454, "standard_error": 0.081, "cells": 127, "mean_from_the_stack_with_no_layer": -0.193}, "r2SCAN": {"vacuum_step_hafnia_less_silica_eV": -0.326, "slab_gap_eV": 3.848, "highest_filled_state_shares": {"O": 0.95, "Si": 0.0, "Hf": 0.05, "Ca": 0.0, "Ga": 0.0}, "lowest_empty_state_shares": {"O": 0.58, "Si": 0.05, "Hf": 0.09, "Ca": 0.04, "Ga": 0.25}, "threshold_shift_V": -1.218, "largest_force_left_eV_per_angstrom": 0.094, "dopants": {"Ca": {"effective_coordination_number": 5.13, "oxygen_bond_angstrom": 2.375, "share_of_its_oxygens_on_Si": 0.81, "share_of_its_oxygens_on_Hf": 0.33}, "Ga": {"effective_coordination_number": 3.92, "oxygen_bond_angstrom": 1.844, "share_of_its_oxygens_on_Si": 0.38, "share_of_its_oxygens_on_Hf": 0.54}}, "Si_O_Si_bridges": 39, "oxygens_on_one_Si": 18, "O_O_bonds": 0}, "structure_from_the_learned_potentials": {"cell_angstrom": [10.5, 10.5, 29.0], "elements": "O Si Si Si O O O Si O O O O O O O Si O O Si Si O O Si O O Si O O Si O Si O Si O Si O O O Si O O O O O Si Si O O O Si O O O O Si O O Si O O O O O Si O Si O Si Si Si O O O O O Hf O Hf O O Hf Hf Hf Hf Hf O O O Hf O O O O Hf O Hf O O O O O O O O O O O O O Hf O Hf Hf O Hf Hf O O O O Hf Hf O O O Hf O O Hf O Hf Hf Hf O O O Hf O O O O Hf O O Ca Ga O Ga O O Ca O O O O Ca Ga Ga O Ca O O", "tags": "111010100110101011000100100011101000011111101111011010101000010100111010111121111111212121222221221212221222122122211111211122211122221122122121111111111111111111", "positions_angstrom": [[9.971, 9.561, 14.368], [7.179, 9.466, 10.688], [2.749, 5.64, 11.083], [6.634, 8.382, 7.736], [3.286, 9.61, 11.685], [3.826, 2.789, 9.051], [8.248, 0.168, 10.821], [9.465, 2.589, 8.504], [0.504, 2.255, 8.04], [8.737, 4.467, 14.769], [1.598, 6.21, 10.114], [0.215, 10.23, 7.998], [4.818, 0.189, 13.744], [9.564, 5.928, 6.317], [5.865, 9.912, 11.479], [0.152, 10.073, 6.362], [0.761, 4.695, 14.122], [8.479, 6.887, 15.894], [8.408, 1.641, 6.067], [4.251, 2.934, 7.512], [5.741, 6.997, 7.738], [4.813, 8.044, 13.055], [5.97, 5.375, 7.659], [7.142, 5.053, 6.595], [6.872, 5.703, 11.472], [5.689, 0.572, 6.329], [8.088, 7.968, 7.193], [10.138, 7.206, 8.627], [2.383, 0.476, 11.546], [2.475, 6.11, 12.63], [5.716, 5.053, 10.561], [8.391, 1.663, 7.702], [3.735, 2.997, 10.633], [6.766, 9.087, 9.178], [2.854, 0.858, 6.375], [1.548, 0.157, 5.703], [4.211, 0.313, 5.659], [1.447, 0.752, 10.228], [0.156, 7.019, 10.154], [10.158, 7.881, 17.585], [5.152, 3.63, 11.181], [9.782, 1.731, 12.536], [2.55, 4.018, 11.037], [4.683, 4.481, 7.212], [8.192, 6.642, 11.673], [2.993, 3.974, 16.255], [3.867, 4.375, 17.578], [9.314, 2.432, 10.105], [3.076, 2.492, 6.45], [6.941, 3.406, 16.587], [9.455, 6.0, 10.832], [6.43, 4.784, 9.095], [0.302, 8.247, 11.119], [9.149, 4.119, 8.108], [8.092, 5.962, 14.658], [2.651, 0.53, 7.985], [4.3, 5.926, 10.56], [9.586, 7.378, 7.094], [9.504, 0.503, 5.669], [8.792, 3.213, 5.668], [6.974, 1.133, 5.479], [3.521, 1.673, 11.518], [6.045, 9.573, 6.824], [4.714, 9.601, 12.592], [5.433, 1.809, 7.366], [8.686, 4.574, 6.614], [7.477, 2.541, 12.037], [8.612, 1.644, 11.387], [2.078, 5.654, 14.212], [1.196, 0.878, 8.619], [4.592, 7.47, 16.024], [10.424, 8.464, 6.196], [8.502, 10.347, 19.643], [1.508, 4.921, 19.411], [1.329, 2.556, 19.996], [10.288, 3.707, 15.957], [10.155, 1.218, 21.706], [3.126, 3.388, 19.393], [4.728, 8.042, 19.669], [8.501, 2.532, 19.745], [6.705, 9.255, 19.293], [10.19, 3.796, 19.406], [10.191, 9.168, 19.358], [8.323, 6.499, 17.993], [6.655, 4.997, 23.095], [1.049, 7.62, 19.798], [4.906, 8.949, 23.459], [4.926, 2.769, 19.979], [4.906, 7.581, 21.989], [9.925, 5.131, 17.653], [3.15, 3.746, 21.509], [6.654, 6.465, 21.7], [10.158, 3.746, 21.512], [10.154, 4.995, 23.098], [3.153, 1.217, 21.704], [8.356, 1.206, 18.098], [4.902, 3.7, 23.459], [1.407, 8.946, 23.461], [6.597, 7.593, 17.972], [10.154, 6.465, 21.704], [6.896, 4.916, 17.286], [1.407, 3.699, 23.471], [1.404, 0.888, 23.521], [8.404, 0.892, 23.52], [6.519, 2.529, 17.96], [8.401, 6.144, 23.518], [6.662, 3.744, 21.512], [4.906, 0.89, 23.513], [5.196, 5.357, 19.539], [4.905, 2.331, 21.988], [6.662, 8.994, 21.506], [1.481, 1.02, 17.287], [1.404, 7.58, 21.986], [1.404, 6.142, 23.518], [8.405, 7.582, 21.987], [1.124, 6.368, 18.169], [6.953, 10.418, 17.598], [2.835, 2.369, 16.149], [6.5, 5.829, 14.379], [2.849, 7.138, 17.722], [10.155, 10.242, 23.092], [3.478, 9.878, 19.432], [1.395, 10.247, 19.019], [0.148, 2.547, 17.795], [3.156, 6.466, 21.704], [6.657, 10.246, 23.091], [10.157, 8.995, 21.505], [8.337, 5.094, 19.535], [6.602, 3.967, 19.462], [8.491, 7.8, 19.687], [1.404, 2.333, 21.995], [8.407, 2.335, 21.993], [3.154, 10.242, 23.09], [8.41, 3.7, 23.47], [3.358, 4.79, 14.839], [0.34, 1.864, 15.324], [3.154, 4.994, 23.096], [6.658, 1.216, 21.701], [9.904, 10.499, 17.389], [4.906, 6.142, 23.521], [8.408, 8.949, 23.462], [4.823, 6.653, 18.138], [3.154, 8.994, 21.504], [3.116, 1.518, 18.499], [9.626, 4.102, 12.603], [0.049, 0.768, 13.895], [3.792, 9.653, 17.47], [5.311, 7.119, 14.467], [8.46, 2.756, 16.555], [8.72, 6.461, 13.198], [4.947, 1.094, 16.974], [5.952, 2.891, 15.456], [1.545, 4.685, 16.601], [1.544, 0.344, 12.902], [1.596, 9.681, 16.105], [5.661, 2.253, 13.313], [10.264, 9.14, 16.119], [2.963, 8.399, 16.298], [5.247, 0.094, 19.675], [1.249, 8.501, 13.051], [1.912, 7.136, 14.907], [7.831, 8.146, 11.35]]}, "structure_after_r2SCAN": {"cell_angstrom": [10.5, 10.5, 29.0], "elements": "O Si Si Si O O O Si O O O O O O O Si O O Si Si O O Si O O Si O O Si O Si O Si O Si O O O Si O O O O O Si Si O O O Si O O O O Si O O Si O O O O O Si O Si O Si Si Si O O O O O Hf O Hf O O Hf Hf Hf Hf Hf O O O Hf O O O O Hf O Hf O O O O O O O O O O O O O Hf O Hf Hf O Hf Hf O O O O Hf Hf O O O Hf O O Hf O Hf Hf Hf O O O Hf O O O O Hf O O Ca Ga O Ga O O Ca O O O O Ca Ga Ga O Ca O O", "tags": "111010100110101011000100100011101000011111101111011010101000010100111010111121111111212121222221221212221222122122211111211122211122221122122121111111111111111111", "positions_angstrom": [[9.9, 9.406, 14.166], [7.218, 9.452, 10.674], [2.747, 5.606, 10.999], [6.634, 8.382, 7.736], [3.37, 9.566, 11.543], [3.826, 2.789, 9.051], [8.334, 0.108, 10.712], [9.465, 2.589, 8.504], [0.504, 2.255, 8.04], [8.744, 4.331, 14.565], [1.609, 6.156, 10.009], [0.215, 10.23, 7.998], [4.741, 0.008, 13.75], [9.564, 5.928, 6.317], [5.96, 9.978, 11.519], [0.152, 10.073, 6.362], [0.767, 4.544, 13.879], [8.464, 6.763, 15.712], [8.408, 1.641, 6.067], [4.251, 2.934, 7.512], [5.741, 6.997, 7.738], [4.903, 7.927, 12.846], [5.97, 5.375, 7.659], [7.142, 5.053, 6.595], [6.88, 5.686, 11.424], [5.689, 0.572, 6.329], [8.088, 7.968, 7.193], [10.138, 7.206, 8.627], [2.424, 0.402, 11.495], [2.475, 6.104, 12.528], [5.71, 5.028, 10.55], [8.391, 1.663, 7.702], [3.728, 2.976, 10.632], [6.766, 9.087, 9.178], [2.854, 0.858, 6.375], [1.548, 0.157, 5.703], [4.211, 0.313, 5.659], [1.459, 0.743, 10.213], [0.183, 6.974, 10.122], [10.144, 7.702, 17.357], [5.142, 3.613, 11.176], [9.783, 1.653, 12.459], [2.532, 3.986, 11.009], [4.683, 4.481, 7.212], [8.215, 6.606, 11.6], [3.014, 3.785, 15.995], [3.873, 4.194, 17.321], [9.337, 2.445, 10.098], [3.076, 2.492, 6.45], [6.936, 3.196, 16.329], [9.465, 5.959, 10.747], [6.43, 4.784, 9.095], [0.35, 8.187, 11.094], [9.149, 4.119, 8.108], [8.09, 5.815, 14.498], [2.651, 0.53, 7.985], [4.296, 5.886, 10.487], [9.586, 7.378, 7.094], [9.504, 0.503, 5.669], [8.792, 3.213, 5.668], [6.974, 1.133, 5.479], [3.532, 1.64, 11.508], [6.045, 9.573, 6.824], [4.743, 9.506, 12.519], [5.433, 1.809, 7.366], [8.686, 4.574, 6.614], [7.449, 2.432, 11.93], [8.622, 1.575, 11.32], [2.061, 5.506, 14.062], [1.196, 0.878, 8.619], [4.546, 7.276, 15.779], [10.424, 8.464, 6.196], [8.451, 10.136, 19.371], [1.485, 4.718, 19.139], [1.307, 2.341, 19.72], [10.281, 3.536, 15.741], [10.129, 0.998, 21.426], [3.098, 3.182, 19.117], [4.694, 7.849, 19.398], [8.472, 2.315, 19.459], [6.656, 9.042, 19.027], [10.172, 3.587, 19.145], [10.167, 8.984, 19.113], [8.293, 6.298, 17.784], [6.629, 4.777, 22.814], [1.027, 7.422, 19.536], [4.88, 8.729, 23.179], [4.9, 2.57, 19.695], [4.88, 7.361, 21.709], [9.912, 4.942, 17.392], [3.124, 3.527, 21.229], [6.628, 6.245, 21.42], [10.132, 3.526, 21.232], [10.128, 4.776, 22.817], [3.127, 0.998, 21.423], [8.29, 0.98, 17.834], [4.876, 3.48, 23.179], [1.381, 8.726, 23.18], [6.564, 7.376, 17.712], [10.128, 6.246, 21.424], [6.902, 4.696, 17.023], [1.381, 3.479, 23.191], [1.378, 0.668, 23.241], [8.378, 0.672, 23.24], [6.487, 2.295, 17.669], [8.375, 5.924, 23.238], [6.636, 3.524, 21.231], [4.88, 0.67, 23.233], [5.212, 5.165, 19.28], [4.879, 2.111, 21.708], [6.636, 8.774, 21.226], [1.459, 0.845, 17.025], [1.378, 7.36, 21.706], [1.378, 5.922, 23.238], [8.379, 7.363, 21.706], [1.103, 6.18, 17.921], [6.908, 10.181, 17.313], [2.867, 2.185, 15.866], [6.51, 5.667, 14.186], [2.831, 6.936, 17.497], [10.129, 10.023, 22.812], [3.447, 9.7, 19.19], [1.361, 10.059, 18.76], [0.161, 2.384, 17.536], [3.13, 6.246, 21.424], [6.631, 10.026, 22.81], [10.131, 8.775, 21.225], [8.319, 4.875, 19.284], [6.574, 3.738, 19.192], [8.465, 7.593, 19.433], [1.378, 2.113, 21.715], [8.381, 2.115, 21.713], [3.128, 10.022, 22.81], [8.384, 3.48, 23.19], [3.372, 4.632, 14.592], [0.376, 1.691, 15.147], [3.128, 4.775, 22.815], [6.632, 0.997, 21.421], [9.872, 10.331, 17.128], [4.88, 5.923, 23.241], [8.382, 8.729, 23.182], [4.797, 6.446, 17.892], [3.128, 8.774, 21.224], [3.103, 1.322, 18.218], [9.638, 4.029, 12.405], [0.028, 0.603, 13.751], [3.744, 9.46, 17.223], [5.335, 6.964, 14.26], [8.452, 2.542, 16.287], [8.767, 6.392, 13.097], [4.914, 0.854, 16.616], [5.942, 2.718, 15.191], [1.562, 4.49, 16.334], [1.574, 0.205, 12.824], [1.55, 9.482, 15.833], [5.619, 2.044, 13.126], [10.208, 8.944, 15.904], [2.921, 8.209, 16.088], [5.222, -0.104, 19.422], [1.264, 8.394, 13.027], [1.843, 6.95, 14.812], [7.848, 8.113, 11.304]]}, "run_times": ["melt and quench of 2 cells with the learned potential PET-MAD, 64 runs (162 atoms): 1,924 to 5,153 s each on 4 vCPUs (AMD EPYC, Intel Xeon).", "r²SCAN relaxation, 127 runs (162 atoms): 104 to 951 s each on 16 vCPUs (AMD EPYC, Intel Xeon).", "HSE06 single point, 4 runs (162 atoms): 453 to 1,264 s each on 16 vCPUs (AMD EPYC, Intel Xeon)."]}